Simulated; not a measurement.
{"formula": "PdSBr2", "space_group": "P-1", "property": "effective masses", "method": {"name": "r²SCAN+rVV10 without spin–orbit coupling or phonons, as the bare bands' conductivity masses, averaged over each edge's carriers at 300 K", "program": "The DFT code and BoltzTraP2 26.3.1"}, "notes": ["A carrier's mass is the harmonic mean over directions.", "The distance to the next band is the least at one k-point, among the states within 0.1 eV of the edge.", "Coordinates of k are in the reciprocal axes of the conventional cell.", "The remaining notes are on the crystal's structure and ground state.", "In our tests on compounds of Rh, Ir, Pd, Pt or Au with oxygen or a halogen, the gap in r²SCAN+rVV10 was typically 30 to 50% narrower than HSE06's, which may itself be too wide."], "caution": "Some of these results are doubtful; see the notes after them.", "values": {"electron_mass_mₑ": 1.0, "electron_masses_by_direction_mₑ": {"at 20° from [110]": 0.5, "at 9° from [101]": 1.4, "at 24° from a": 4.6}, "electron_density_of_states_mass_mₑ": 2.3, "effective_density_of_conduction_states_at_300_K_per_cm3": 9e+19, "conduction_bottom_at": "near k = (0.42, 0.1, −0.51)", "distance_to_the_next_conduction_band_eV": 0.02, "hole_mass_mₑ": 1.5, "hole_masses_by_direction_mₑ": {"at 9° from [011]": 0.61, "at 13° from [1−11]": 3.7, "at 11° from the normal to the bc plane": 6.2}, "hole_density_of_states_mass_mₑ": 3.5, "effective_density_of_valence_states_at_300_K_per_cm3": 1.6e+20, "valence_top_at": "zone-boundary point k = (0.5, −0.5, 0)", "distance_to_the_next_valence_band_eV": 0.01}, "structure": {"cell": {"a": 4.075, "b": 6.647, "c": 8.346, "alpha": 104.78, "beta": 107.33, "gamma": 101.68}, "sites": [["Pd", "2i", 0.2489, 0.2396, 0.5006], ["S", "2i", 0.2973, 0.0152, 0.6666], ["Br", "2i", 0.2544, 0.1968, 0.9208], ["Br", "2i", 0.1793, 0.4593, 0.2941]], "relaxed_in": "r²SCAN+rVV10", "starting_structure": "a calculated one, made by putting other elements into a structure from the Materials Project or the Crystallography Open Database and relaxing it with the learned potential PET-OMat"}, "ground_state": {"method": "r²SCAN+rVV10", "program": "dft", "energy_above_hull_meV_per_atom": 28, "magnetic_order": "none"}, "notes_on_the_results": {"notes": ["The gap of these bands, 1.27 eV, is well under HSE06's with spin–orbit coupling, 2.13, so their edges may be other states than the real ones, or have other shapes."], "on_the_method": {"known_error": "These bands' gap is far from HSE06's, which our tests don't cover, and a light band's mass can then be off by a factor of two or more."}}, "run_times": {"this_property": ["r²SCAN+rVV10 single point with band energies, 5 runs (8 atoms, 60 k-points): from 9 s (bands at 288 k-points) to 17 s (bands at 257 k-points) on 16 vCPUs (Intel Xeon), summing to 62 s.", "r²SCAN+rVV10 single point with band energies (8 atoms, 60 k-points, bands at 1 k-point): 12 s on 4 vCPUs (Intel Xeon).", "BoltzTraP2, band interpolation and Boltzmann transport (8 atoms, 4 bands, 657 irreducible k-points): 9 s on 4 vCPUs (AMD EPYC).", "Together these used 18 vCPU-minutes."]}}